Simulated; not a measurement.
{"formula": "Y3Fe2Al3O12", "space_group": "Ia-3d", "property": "electric field gradients and quadrupole couplings", "method": {"name": "r²SCAN+U (U = 2.5 eV on Fe)", "program": "dft", "known_error": "In our tests on 74 crystals, none a known magnet or with a U, 83 quadrupole couplings lay typically 10% from the measured ones, but small ones can be far off, and in four salts with nearly degenerate d orbitals Fe's Mössbauer splittings were mostly 1.6 to 3 times too large."}, "notes": ["The gradients are for atoms at rest. Vzz is the tensor's principal value of largest size. A coupling is the size of eQVzz/h, for the isotope's tabulated quadrupole moment Q (Stone, IAEA, INDC(NDS)-0833, 2021).", "The gradients are those of the magnetic state, whose order, uneven filling of the orbitals or slight distortion can give a site a gradient or an asymmetry that the structure's symmetry forbids. Where it makes a site's atoms differ, the largest is given. An NQR line leaves out the hyperfine field of that order, which would split it.", "The remaining notes are on the crystal's structure and ground state.", "In our tests on oxides, the gap in r²SCAN with a U missed measured ones by 0.5 eV on average, and was about as often too wide as too narrow.", "r²SCAN+U can choose the wrong magnetic order, or give one to a crystal that really has none."], "caution": "Some of these results are doubtful; see the notes after them.", "values": {"sites": {"Y": {"Vzz_1e21_V_per_m2": -6.45, "asymmetry": 0.3}, "Fe": {"Vzz_1e21_V_per_m2": -0.66, "asymmetry": 0.01}, "Al": {"Vzz_1e21_V_per_m2": -1.61, "asymmetry": 0.0, "Vzz_axis": "along ⟨100⟩", "isotope": "27Al", "quadrupole_coupling_size_MHz": 5.72, "highest_NQR_line_MHz": 1.72}, "O": {"Vzz_1e21_V_per_m2": 2.68, "asymmetry": 0.84, "isotope": "17O", "quadrupole_coupling_size_MHz": 1.66, "highest_NQR_line_MHz": 0.451}}}, "structure": {"cell": {"a": 12.197}, "sites": [["Y", "24c", 0.125, 0, 0.25], ["Fe", "16a", 0, 0, 0], ["Al", "24d", 0.375, 0, 0.25], ["O", "96h", 0.0311, 0.0549, 0.654]], "relaxed_in": "r²SCAN+U (U = 2.5 eV on Fe)", "starting_structure": "a calculated one from the Open Quantum Materials Database"}, "ground_state": {"method": "r²SCAN+U", "program": "dft", "energy_above_hull_meV_per_atom": 5, "magnetic_order": "antiferromagnetic"}, "notes_on_the_results": {"notes": ["Among the atoms of Al, Vzz lies along 3 different directions.", "By Löwdin's projections, Al's p orbital along the axis of Vzz holds 0.45 electrons, and the two across it 0.42 each on average. These counts move charge from anions to cations, so they compare only between sites with like neighbours, and to about 0.03 electron. In our tests an imbalance of under 0.2 electron followed the gradient poorly.", "Where the asymmetry is near 1, Vzz's sign and axis say little."]}, "run_times": {"this_property": ["r²SCAN+U single point with electric field gradients (80 atoms, 4×4×4 k-mesh, spin-polarised): 2.4 min on 16 vCPUs (Intel Xeon).", "r²SCAN+U single point (80 atoms, 4×4×4 k-mesh, spin-polarised): 3.2 min on 16 vCPUs (Intel Xeon).", "Together these used 88 vCPU-minutes."]}}